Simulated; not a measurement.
{"stack": "orthorhombic Hf₀.₅Zr₀.₅O₂(100) on amorphous SiO₂", "model": "The clean cell has 261 atoms and is 11.3 × 11.3 Å in the plane. It repeats 13 Å of orthorhombic Hf₀.₅Zr₀.₅O₂ and 13 Å of amorphous SiO₂, with no vacuum. The periodic stack has 13 Å of orthorhombic Hf₀.₅Zr₀.₅O₂(100), at its own lattice, and 13 Å of amorphous SiO₂, with two abrupt interfaces and no hydrogen. The crystal's longest axis is normal to the interfaces, so it is polarised along them, and not across them. The glass was melted and quenched between the crystal's faces, with springs to keep the crystal whole, on the learned potential NEP89, and then annealed on the learned potential PET-MAD, while a restraint kept the layers from polarising along the normal. This one was chosen from 8 that r²SCAN relaxed, by their energies, gaps, built-in fields and odd coordinations. It was made with Hf, of which Zr then replaced half, in an ordered pattern. r²SCAN aged it by keeping whichever of 252 local disturbances lowered it, and relaxed its atoms and its period. It is one model of many possible local structures.", "method": "Plane-wave PAW DFT, with waves that fade out about a cutoff of 510 eV and end at 561, the one k-point (¼, ¼, ¼) and 0.01 eV of Gaussian smearing. The meta-GGA r²SCAN and the screened hybrid HSE06 each relaxed all the atoms, at a fixed lattice. A layer's band edges are calculated apart, in the same functional on a k-mesh, and lined up by the potential at its inner atoms. They are the bulk material's, and lack a thin layer's confinement, though a monolayer's are those of the lone sheet. A crystal's have r²SCAN's shift from spin–orbit coupling, which nothing else has, and a glass's lie in the tails of its bands. The edges of orthorhombic Hf₀.₅Zr₀.₅O₂ are its own crystal's, with the stack's lattice, over the whole zone and with r²SCAN's shift from spin–orbit coupling. The edges of amorphous SiO₂ are the mean highest filled and lowest empty levels of 6 bulk cells of about 110 atoms, less any on an atom that lacks a bond. They lie in its bands' tails, lack spin–orbit coupling, and in HSE06 scatter by 0.03 and 0.02 eV. Learned potentials quenched those cells, which were picked from more for a low energy and a wide gap, and DFT relaxed them.", "known_errors": "Against 36 measured valence offsets at insulators, HSE06 was 0.73 eV off on average (36% of their size), mostly too low. That missed our marks, but beat predicting no change between like cases. Against 21 measured barriers for electrons, counted from either edge of the channel, HSE06 was 0.62 eV off on average (19% of their size). That missed our marks, but beat predicting no change between like cases. Laboratories differ by over 1 eV on several of these pairs, and many samples have an interlayer that these stacks lack. So small an interface with a glass has a dipole of its own: over the unstrained models of SiO₂ on Si(001), HSE06's barrier for holes runs from 3.4 to 4.1 eV, a range of 18%. G₀W₀'s edges aren't shown to be better than the hybrids'. It has no vertex terms or vibrations, its gap of Si is 1.41 eV, or 26% over the 1.12 measured at room temperature, and a start from r²SCAN made seven crystals' gaps 6 to 15% narrower.", "band_offsets": [{"at": "interface 1, orthorhombic Hf₀.₅Zr₀.₅O₂(100) under amorphous SiO₂", "from": "orthorhombic Hf₀.₅Zr₀.₅O₂", "into": "amorphous SiO₂", "barrier for holes, eV": {"HSE06": 0.56, "HISS": 0.61, "TASK": 0.56, "r²SCAN": 0.47}, "barrier for electrons, eV": {"HSE06": 1.34, "HISS": 1.49, "TASK": 2.74, "r²SCAN": 1.44}}, {"at": "interface 2, orthorhombic Hf₀.₅Zr₀.₅O₂(100) over amorphous SiO₂", "from": "orthorhombic Hf₀.₅Zr₀.₅O₂", "into": "amorphous SiO₂", "barrier for holes, eV": {"HSE06": 0.45, "HISS": 0.48, "TASK": 0.44, "r²SCAN": 0.35}, "barrier for electrons, eV": {"HSE06": 1.45, "HISS": 1.62, "TASK": 2.86, "r²SCAN": 1.56}}], "layers": [{"material": "orthorhombic Hf₀.₅Zr₀.₅O₂", "heights_angstrom": [0.0, 13.0], "bulk_gap_eV": {"HSE06": 5.57, "HISS": 6.44, "TASK": 5.2, "r²SCAN": 4.45}, "the edges' shifts by G₀W₀ from HSE06, in the bulk crystal, eV": {"valence": -0.77, "conduction": 0.06}, "HSE06's slope of an electron's energy along z, eV/nm, by a fit that is drawn towards zero where the sites scatter": -0.15}, {"material": "amorphous SiO₂", "heights_angstrom": [13.0, 25.9], "bulk_gap_eV": {"HSE06": 7.47, "HISS": 8.54, "TASK": 8.5, "r²SCAN": 6.36}, "HSE06's slope of an electron's energy along z, eV/nm, by a fit that is drawn towards zero where the sites scatter": 0.23}], "this_cell's_own_gap_at_its_k_point_eV": {"HSE06": 5.53, "HISS": 6.38, "TASK": 5.13, "r²SCAN": 4.3}, "structure_in_HSE06": {"lattice_angstrom": [[11.307, 0.0, 0.0], [0.048, 11.343, 0.0], [0.0, 0.0, 25.855]], "symbols": ["Zr", "Zr", "Zr", "Zr", "Zr", "Hf", "Hf", "Hf", "Hf", "Hf", "Zr", "Zr", "Zr", "Zr", "Zr", "Hf", "Hf", "Hf", "Hf", "Hf", "Zr", "Zr", "Zr", "Zr", "Zr", "Hf", "Hf", "Hf", "Hf", "Hf", "Zr", "Zr", "Zr", "Zr", "Zr", "Hf", "Hf", "Hf", "Hf", "Hf", "Zr", "Zr", "Zr", "Zr", "Zr", "Hf", "Hf", "Hf", "Hf", "Hf", "O", "O", "O", "O", "O", "O", "O", "O", "O", "O", "O", "O", "O", "O", "O", "O", "O", "O", "O", "O", "O", "O", "O", "O", "O", "O", "O", "O", "O", "O", "O", "O", "O", "O", "O", "O", "O", "O", "O", "O", "O", "O", "O", "O", "O", "O", "O", "O", "O", "O", "O", "O", "O", "O", "O", "O", "O", "O", "O", "O", "O", "O", "O", "O", "O", "O", "O", "O", "O", "O", "O", "O", "O", "O", "O", "O", "O", "O", "O", "O", "O", "O", "O", "O", "O", "O", "O", "O", "O", "O", "O", "O", "O", "O", "O", "O", "O", "O", "O", "O", "Si", "Si", "Si", "Si", "Si", "Si", "Si", "Si", "Si", "Si", "Si", "Si", "Si", "Si", "Si", "Si", "Si", "Si", "Si", "Si", "Si", "Si", "Si", "Si", "Si", "Si", "Si", "Si", "Si", "Si", "Si", "Si", "Si", "Si", "Si", "Si", "Si", "O", "O", "O", "O", "O", "O", "O", "O", "O", "O", "O", "O", "O", "O", "O", "O", "O", "O", "O", "O", "O", "O", "O", "O", "O", "O", "O", "O", "O", "O", "O", "O", "O", "O", "O", "O", "O", "O", "O", "O", "O", "O", "O", "O", "O", "O", "O", "O", "O", "O", "O", "O", "O", "O", "O", "O", "O", "O", "O", "O", "O", "O", "O", "O", "O", "O", "O", "O", "O", "O", "O", "O", "O", "O"], "positions_angstrom": [[9.12, 4.12, 0.96], [6.84, 10.69, 1.29], [4.65, 5.84, 1.31], [2.41, 1.83, 0.96], [11.3, 8.59, 1.21], [10.46, 0.6, 1.44], [8.23, 7.39, 1.41], [5.92, 2.78, 1.37], [3.56, 9.29, 1.07], [1.1, 4.97, 0.96], [9.27, 9.7, 3.73], [7.06, 5.12, 3.66], [4.59, 0.51, 3.62], [2.42, 7.33, 3.62], [0.26, 2.85, 3.62], [10.31, 6.3, 4.02], [7.95, 1.82, 4.03], [5.65, 8.6, 3.97], [3.43, 4.08, 4.02], [1.26, 10.88, 3.99], [9.11, 4.09, 6.3], [6.86, 10.89, 6.29], [4.58, 6.35, 6.29], [2.31, 1.8, 6.29], [0.08, 8.64, 6.27], [10.37, 0.64, 6.61], [8.13, 7.43, 6.59], [5.86, 2.89, 6.67], [3.66, 9.69, 6.61], [1.37, 5.14, 6.66], [9.23, 9.75, 8.89], [6.94, 5.24, 8.91], [4.75, 0.65, 8.96], [2.51, 7.45, 8.88], [0.18, 2.9, 8.95], [10.22, 6.43, 9.18], [7.94, 1.94, 9.35], [5.71, 8.72, 9.29], [3.43, 4.05, 9.35], [1.23, 10.84, 9.15], [9.05, 4.3, 11.49], [6.74, 10.99, 11.68], [4.46, 6.43, 11.44], [2.18, 1.57, 11.51], [0.13, 8.68, 11.44], [9.98, 0.43, 11.66], [8.24, 7.58, 11.83], [5.91, 3.07, 12.11], [3.35, 9.52, 12.31], [1.24, 5.28, 11.85], [8.68, 10.86, 7.18], [4.7, 4.27, 5.71], [0.2, 6.54, 5.72], [6.98, 8.83, 5.67], [1.93, 8.58, 7.14], [4.14, 1.76, 7.19], [6.43, 6.25, 7.11], [10.95, 4.0, 7.17], [9.18, 2.04, 5.75], [2.49, 11.1, 5.71], [5.41, 10.25, 7.65], [3.96, 8.08, 5.27], [0.83, 1.15, 7.59], [6.21, 1.3, 5.35], [10.73, 10.38, 5.28], [7.63, 3.45, 7.72], [9.9, 7.97, 7.64], [1.69, 3.55, 5.24], [8.48, 5.83, 5.23], [3.15, 5.68, 7.69], [1.99, 3.41, 7.94], [5.07, 10.35, 5.03], [4.27, 8.0, 7.87], [7.31, 3.57, 5.06], [0.52, 1.29, 5.03], [2.76, 5.82, 5.12], [8.78, 5.7, 7.84], [9.58, 8.1, 5.06], [11.04, 10.23, 7.83], [6.52, 1.18, 7.99], [7.53, 8.59, 8.32], [3.07, 10.84, 8.37], [9.78, 1.78, 8.42], [0.76, 6.29, 8.34], [10.35, 4.25, 4.53], [5.84, 6.54, 4.48], [3.52, 2.0, 4.47], [1.26, 8.8, 4.51], [8.11, 11.11, 4.54], [5.25, 3.98, 8.42], [3.02, 10.75, 3.03], [10.33, 4.37, 9.83], [5.29, 4.05, 3.01], [5.71, 6.63, 9.68], [0.71, 6.15, 2.94], [9.79, 1.63, 3.11], [3.55, 1.99, 10.0], [8.31, 11.3, 9.98], [7.49, 8.7, 2.96], [1.22, 8.79, 9.66], [9.61, 8.17, 10.23], [4.16, 7.92, 2.67], [0.65, 1.23, 10.1], [11.03, 10.23, 2.7], [2.74, 5.84, 10.25], [5.18, 10.49, 10.24], [7.31, 3.73, 10.41], [8.89, 5.61, 2.59], [2.02, 3.41, 2.45], [6.48, 1.02, 2.75], [7.69, 3.33, 2.44], [5.32, 10.09, 2.41], [0.93, 1.09, 2.46], [3.2, 5.59, 2.66], [3.9, 8.22, 10.55], [9.91, 7.93, 2.57], [10.72, 10.4, 10.36], [6.21, 1.47, 10.64], [1.61, 3.56, 10.63], [8.42, 5.99, 10.4], [9.17, 2.23, 11.14], [4.24, 1.62, 1.79], [1.86, 8.46, 1.89], [8.79, 10.75, 1.76], [10.91, 3.71, 1.85], [2.28, 10.86, 11.12], [11.32, 6.58, 11.01], [4.67, 4.33, 11.05], [6.59, 6.21, 1.88], [7.03, 8.98, 10.94], [1.06, 7.94, 22.1], [5.17, 10.42, 13.08], [5.74, 1.06, 22.54], [9.89, 8.21, 12.88], [0.8, 5.87, 13.77], [4.91, 4.14, 0.41], [1.82, 8.26, 12.29], [2.53, 7.46, 15.19], [4.96, 7.65, 0.24], [7.23, 3.25, 22.26], [2.86, 2.37, 15.48], [1.23, 10.9, 23.69], [1.86, 3.57, 25.5], [9.69, 7.98, 0.02], [4.53, 3.44, 13.57], [0.19, 5.52, 21.67], [6.39, 6.41, 12.15], [8.1, 0.93, 18.7], [9.73, 3.1, 18.71], [10.69, 4.8, 25.55], [2.49, 2.84, 24.14], [3.56, 3.89, 21.44], [2.84, 6.94, 24.68], [3.16, 3.53, 14.38], [7.32, 5.81, 19.01], [1.16, 5.43, 20.38], [6.58, 4.61, 21.71], [5.89, 8.67, 25.27], [2.28, 6.14, 14.32], [1.69, 0.63, 22.58], [4.68, 0.16, 21.72], [11.06, 1.78, 16.2], [0.46, 6.62, 22.84], [7.08, 8.92, 18.9], [7.82, 5.18, 14.14], [4.1, 1.84, 16.37], [0.32, 10.93, 19.99], [4.24, 1.85, 19.34], [0.28, 2.89, 13.41], [1.15, 11.09, 25.28], [10.2, 6.44, 25.29], [6.03, 3.58, 17.76], [8.46, 0.05, 20.0], [7.93, 1.9, 25.3], [4.79, 0.53, 13.78], [1.87, 8.95, 15.18], [10.33, 9.3, 14.02], [9.21, 8.95, 16.63], [5.48, 7.02, 22.91], [4.7, 8.79, 20.62], [9.4, 5.78, 16.73], [8.7, 2.17, 17.87], [1.56, 8.22, 20.57], [7.24, 1.66, 22.44], [11.08, 3.82, 18.12], [0.55, 10.5, 17.15], [6.11, 7.27, 13.56], [5.22, 10.1, 25.65], [3.09, 8.71, 20.42], [8.78, 5.83, 12.99], [5.07, 4.34, 21.24], [3.67, 1.4, 17.87], [4.75, 0.69, 15.41], [10.79, 5.02, 17.06], [4.11, 6.67, 23.67], [3.01, 5.84, 12.83], [6.08, 1.29, 13.14], [3.34, 3.65, 23.03], [7.29, 8.32, 13.52], [0.59, 1.21, 25.8], [7.27, 8.85, 0.26], [0.8, -0.01, 18.51], [0.35, 6.78, 0.32], [0.58, 9.36, 20.06], [4.62, 7.77, 13.17], [5.55, 2.74, 19.06], [5.06, 9.94, 21.7], [3.3, 1.73, 24.98], [0.54, 2.65, 17.31], [9.5, 1.59, 16.6], [7.49, 3.07, 17.34], [10.41, 6.76, 23.7], [8.69, 5.01, 15.48], [10.87, 4.01, 12.52], [1.28, 6.89, 19.69], [2.89, 6.0, 0.16], [7.45, 5.06, 20.43], [7.79, 9.15, 17.43], [4.69, 0.53, 20.14], [2.63, 5.08, 20.92], [7.99, 0.87, 21.29], [6.08, 5.15, 18.16], [9.32, 1.89, 0.29], [0.66, 4.33, 19.34], [10.96, 10.35, 12.94], [8.62, 5.57, 18.11], [7.45, 3.4, 25.66], [10.08, 11.22, 20.13], [2.71, 9.88, 14.18], [2.69, 8.47, 25.17], [7.8, 9.95, 19.91], [9.2, 9.61, 15.13], [0.27, 1.5, 12.6], [1.0, 0.41, 21.15], [0.35, 0.3, 15.99], [5.21, 7.45, 21.37], [2.9, 4.91, 15.17], [7.31, 7.38, 19.3], [6.49, 6.05, 14.61], [5.06, 3.15, 16.54], [7.45, 3.84, 13.23], [1.89, 3.29, 13.27], [8.45, 11.15, 12.6], [0.31, 8.75, 14.82], [1.38, 2.11, 23.17], [5.47, 9.06, 19.19], [6.51, 5.76, 22.84], [2.46, 10.92, 0.38], [11.21, 10.25, 0.06], [3.46, 1.01, 12.97], [8.65, 5.89, 25.84], [6.18, 8.21, 23.76], [10.45, 9.69, 17.39], [11.04, 2.68, 14.86], [9.52, 7.36, 16.46], [1.78, 9.56, 16.7], [1.63, 6.22, 23.86], [8.08, 1.4, 23.8], [3.29, 2.66, 20.39], [3.26, 0.42, 22.39], [6.75, 1.06, 0.18]]}, "run_times": ["r²SCAN relaxation (261 atoms): 148 s on 16 vCPUs (AMD EPYC).", "r²SCAN single point with a search for lower states in the DFT code (261 atoms): 239 s on 16 vCPUs (AMD EPYC).", "HSE06 relaxation (261 atoms): 552 s on 16 vCPUs (AMD EPYC).", "HSE06 single point with a search for lower states in the DFT code (261 atoms): 51 s on one H200.", "HISS single point with a search for lower states in the DFT code (261 atoms): 76 s on one H100.", "TASK single point with a search for lower states in the DFT code (261 atoms): 261 s on 16 vCPUs (AMD EPYC)."]}